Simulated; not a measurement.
{"formula": "ScWB4", "space_group": "Immm", "property": "electric field gradients and quadrupole couplings", "method": {"name": "r²SCAN", "program": "dft", "known_error": "In our tests on 74 crystals, 83 quadrupole couplings of various elements lay typically 10% from the measured ones, and within 25% four times in five, though small ones can be far off."}, "notes": ["The gradients are for atoms at rest. Vzz is the tensor's principal value of largest size. A coupling is the size of eQVzz/h, for the isotope's tabulated quadrupole moment Q (Stone, IAEA, INDC(NDS)-0833, 2021).", "Spin–orbit coupling is left out, which can move the gradients at and beside W. In our tests it moved some heavy elements' by next to nothing, and Bi's in Bi₂Se₃ by over half.", "We haven't compared a gradient at W with measurement, so the known error doesn't cover it."], "caution": "Some of these results are doubtful; see the notes after them.", "structure": {"cell": {"a": 3.08, "b": 5.298, "c": 6.658}, "sites": [["Sc", "2a", 0, 0, 0], ["W", "2c", 0.5, 0.5, 0], ["B", "8l", 0, 0.3357, 0.2516]], "relaxed_in": "r²SCAN", "starting_structure": "a calculated one, made by putting other elements into a structure from the Materials Project or the Crystallography Open Database and relaxing it with the learned potential PET-OMat"}, "values": {"sites": {"Sc": {"Vzz_1e21_V_per_m2": 1.81, "asymmetry": 0.38, "isotope": "45Sc", "quadrupole_coupling_size_MHz": 9.61, "highest_NQR_line_MHz": 2.03}, "W": {"Vzz_1e21_V_per_m2": -10.1, "asymmetry": 0.75}, "B": {"Vzz_1e21_V_per_m2": -0.53, "asymmetry": 0.92, "Vzz_axis": "at 27° to its shortest bond (to B)", "isotope": "11B", "quadrupole_coupling_size_MHz": 0.52, "highest_NQR_line_MHz": 0.295}}}, "ground_state": {"method": "r²SCAN", "program": "dft", "energy_above_hull_meV_per_atom": 58, "magnetic_order": "none"}, "notes_on_the_results": {"notes": ["By Löwdin's projections, B's p orbital along the axis of Vzz holds 0.90 electrons, and the two across it 0.87 each on average. These counts move charge from anions to cations, so they compare only between sites with like neighbours, and to about 0.03 electron. In our tests an imbalance of under 0.2 electron followed the gradient poorly.", "At Sc and W, a coarser mesh of k-points may change the gradient by up to a quarter, or by 0.04 × 10²¹ V/m² where it is small.", "Where the asymmetry is near 1, Vzz's sign and axis say little."]}, "run_times": {"this_property": ["r²SCAN single point with electric field gradients (6 atoms, 7,776 k-points): 10 s on 16 vCPUs (AMD EPYC).", "r²SCAN single point with electric field gradients (6 atoms, 3,600 k-points): 15 s on 4 vCPUs (AMD EPYC).", "r²SCAN single point (6 atoms, 1,728 k-points): 13 s on 4 vCPUs (AMD EPYC).", "Together these used 4.5 vCPU-minutes."]}}